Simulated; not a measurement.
{"formula": "Au4BiSb", "space_group": "F-43m", "property": "Bader charges", "method": {"name": "r²SCAN, with Bader's analysis of the density", "program": "our DFT code", "known_error": "In our tests on over 100 crystals, our DFT code's and VASP's mean charges of an element differed by 0.01 e in the median, and by about 0.3 e at most, in perchlorates, where our DFT code's match a calculation with all the electrons."}, "notes": ["A Bader charge is not an oxidation state: in a salt it's usually smaller, and in an alloy it also counts how the atoms share the space.", "Our own script averages the atoms' charges, and gives any maximum of the density on a bond between two like atoms of a non-metal or metalloid to those atoms.", "Electrons between the atoms, as in an electride, count as an atom's unless the density has a maximum there.", "The values leave out spin–orbit coupling."], "structure": {"cell": {"a": 7.984}, "sites": [["Au", "16e", 0.625, 0.625, 0.625], ["Bi", "4a", 0, 0, 0], ["Sb", "4c", 0.25, 0.25, 0.25]], "relaxed_in": "r²SCAN", "starting_structure": "a calculated one from the Alexandria database"}, "values": {"mean_charges_e": {"Au": -0.25, "Bi": 0.65, "Sb": 0.33}, "mean_basin_volumes_Å3": {"Au": 19.8, "Bi": 23.7, "Sb": 24.3}}, "ground_state": {"method": "r²SCAN", "program": "our DFT code", "energy_above_hull_meV_per_atom": 103, "magnetic_order": "none"}, "run_times": {"this_property": ["Our DFT code, r²SCAN single point with Bader charges (6 atoms, 9×9×9 k-mesh): 25 s on 4 vCPUs (Intel Xeon)."]}}